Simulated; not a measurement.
{"formula": "Rb3SiPo3", "space_group": "C2/m", "property": "orbital make-up of the electronic states", "method": {"name": "r²SCAN+rVV10, with Löwdin's projections of the states", "program": "our DFT code", "known_error": "In our tests on 61 crystals, our DFT code and VASP agreed within 0.05 eV on a centre and 1 point on a share nine times in ten, but another choice of orbitals often changes a share by 10 to 60% of itself, and typically moves a centre by 0.1 eV, or by 0.3 for an early metal's d and 0.7 for a metal's p."}, "notes": ["Our DFT code projects the states on free atoms' orbitals, made orthogonal by Löwdin's method, and our own script averages over energy, so counts and shares are approximate.", "A shell's centre is the mean energy of the middle 80% of its filled states, over all its element's atoms, and its marks are the means around their 10% and 90% points. Its count includes its share of the bonds, so a formally empty shell has one too.", "Energies are from the valence-band top, and states are counted down to −17 eV. A shell may have gaps between its marks, so its centre is a mean and needn't be a level. Weight in a distant band can pull a mark far out, and the centre too.", "The shares of the highest filled and the lowest empty state are means over any states that are degenerate with them. Those within 0.3 eV can differ, since a flatter band nearby can outweigh that state.", "These states are calculated without spin–orbit coupling, which would split Po 6p and Rb 4p.", "The remaining notes are on the crystal's structure and ground state.", "Nearly all the compounds of Po from which the hull is built are copies of like elements' compounds, so a missing competing phase is likelier than usual.", "Without spin–orbit coupling, the gap in r²SCAN+rVV10 of a compound of Pb, Bi or Po can be far wider than the real one, as it is in PbTe and Bi₂Te₃.", "With spin–orbit coupling a gap in r²SCAN+rVV10 is usually too narrow, so it needn't be nearer the real one than the gap without."], "caution": "Some of these results are doubtful; see the notes after them.", "values": {"filled_shells": {"Rb 4p": {"electrons_per_atom": 6.0, "centre_eV": -11.3, "lower_mark_eV": -11.6, "upper_mark_eV": -11.0}, "Si 3p": {"electrons_per_atom": 2.5, "centre_eV": -3.7, "lower_mark_eV": -11.0, "upper_mark_eV": -1.7}, "Po 6p": {"electrons_per_atom": 4.8, "centre_eV": -1.25, "lower_mark_eV": -3.5, "upper_mark_eV": -0.4}}, "shares_within_0.3_eV_of_the_valence_band_top_percent": {"Po 6p": 96, "Si 3p": 1, "the rest": 3}, "shares_within_0.3_eV_of_the_conduction_band_bottom_percent": {"Po 6p": 44, "Si 3p": 4, "the rest": 52}, "shares_of_the_highest_filled_state_percent": {"Po 6p": 99, "the rest": 1}, "shares_of_the_lowest_empty_state_percent": {"Po 6p": 42, "Si 3p": 2, "the rest": 56}}, "structure": {"cell": {"a": 10.056, "b": 14.291, "c": 9.215, "beta": 115.99}, "sites": [["Rb", "4e", 0.25, 0.25, 0], ["Rb", "4h", 0, 0.1577, 0.5], ["Rb", "4i", 0.292, 0, 0.3278], ["Si", "4i", 0.3961, 0, 0.8675], ["Po", "4i", 0.1392, 0, 0.8832], ["Po", "8j", 0.0957, 0.3502, 0.2944]], "relaxed_in": "r²SCAN+rVV10", "starting_structure": "a guess, made by putting other elements into another crystal's structure, with its cell estimated from like compounds, by learned potentials and a fit to DFT's volumes"}, "ground_state": {"method": "r²SCAN+rVV10", "program": "our DFT code", "energy_above_hull_meV_per_atom": 0, "magnetic_order": "none"}, "notes_on_the_results": {"notes": ["The highest energy at which Rb 4p holds most of the states is −10.91 eV, and the next band begins 2.80 eV above that.", "The rest of the states lies in shells that aren't named, such as most elements' outer s, or in no orbital, as between the atoms. At the conduction-band bottom it is so large that the named shells are a poor description. Most metals' empty p shells aren't projected on, so their neighbours' counts and shares take in part of that weight."]}, "run_times": {"this_property": ["Our DFT code, r²SCAN+rVV10 single point with density of states (14 atoms, 48 k-points, 448-point k-mesh for the density of states): 58 s on 16 vCPUs (AMD EPYC)."]}}